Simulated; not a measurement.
{"film": "Rh", "face": "Rh(111)", "precursor": "Rh(CH2CHCH2)3", "co_reactants": ["N2H4"], "about": "A calculated cycle of thermal atomic layer deposition (ALD), in growth on one face of the film itself, so it says nothing of nucleation on another material. Its values are calculated, and use a measurement only where they say so. The precursor and the process may never have been tried, and volatility wasn't calculated. * marks an adsorbed species, (g) a gas and (s) a solid. Formulas show which atoms are joined, and no multiple bonds.", "caveat": "In rev-vdW-DF2's tests of this slab with Cl, CO and an adatom, a finer k-mesh than the energies' moved an energy of adsorption by up to 0.01 eV (0.6%), a wider cell (where the site was the same) by 0.04 eV (2.1%), and more held layers by 0.06 eV (3.0%), where the percentages are of those energies' mean size. The clean slab has no moment in rev-vdW-DF2, but r²SCAN+rVV10 has a magnetic state that is 3 meV an atom lower, which isn't used.", "series": ["Thermal ALD on Rh(111) with N2H4, in which the metal's precursor changes", "Thermal ALD on Rh(111) from Rh(CH2CHCH2)3, in which the co-reactant changes", "Thermal ALD from Rh(CH2CHCH2)3 and N2H4, in which the film or its face changes"], "conditions": "Rh(CH2CHCH2)3 at 10 Pa for 2 s, then N2H4 at 100 Pa for 10 s, each followed by 5 s in vacuum.", "method": {"slab": "The slab was cut from the crystal at rev-vdW-DF2's lattice (a = 3.811 Å), and is 6.6 Å thick, with its lowest 50% of atoms held.", "dft": "Plane-wave PAW DFT in our DFT code. Each adsorbed fragment and each step was calculated alone on a slab about 11 to 14 Å wide. Learned potentials proposed poses and paths, and rev-vdW-DF2 gave the structures and the adsorbates' harmonic vibrations. r²SCAN+rVV10, optB88-vdW and RPBE are single points on those. optB88-vdW is close kin to rev-vdW-DF2, so their agreement shows little. RPBE has no dispersion, and can leave a molecule unbound on those structures, which acts as a false barrier to its landing, so its kinetics means little for bulky precursors.", "network": "The steps were listed by rule: the loss of each ligand, the scissions of small fragments, chosen transfers of H and of ligands, and the ways to volatile products. A step outside that list may be faster. A metal complex or silane that any of our cycles doses is taken only in the pose in which it lands, even where a step makes it on the face. Some have a form that is lower by 0.2 to about 2 eV, so such a step can be far too slow. A larger ligand breaks down only by the one or two routes that a rough search with the learned potential PET-MAD found easiest, and takes H in one order. That choice matters: for one Ru precursor, adding other cycles' carbon fragments cut the growth 7 to 600 times, and the precursor's own deposition thousands of times.", "rates": "Harmonic transition-state theory, on the adsorbates' own modes less a saddle's lowest, with those under 50 cm⁻¹ raised to that, and ideal gases with their full entropy. There's no tunnelling, and equivalent paths count once. Diffusion and a molecule's landing in its adsorbed state are assumed to have no barrier. An atom joins or leaves a solid, with no barrier, as a bare adatom. On a flat face a lone one usually lies well above the solid, so the last ligand may leave more easily at a real step or island. A metal atom can also do so with one of the face's O, as at a kink, and in a further run with one halogen. Either can give etching, which may or may not be real. Where DFT's layers of a compound film's own elements, or of Al or Zn, gather into islands, atoms also pass straight between those and the solids, which can speed etching as well as growth, though a step's values are a lone adatom's. Other atoms first have to leave theirs.", "simulation": "Our own mean-field rate equations, with 15 sites a nm² and nothing fitted to measurements, ran from the clean face for up to 100 cycles. Residues can go on building up for thousands, so even a growth that isn't marked as still changing may later fall, or stop. By-products never return, one with a metal, Si or B but no C or H leaves no faster than its vapour pressure in that functional allows (where it isn't also a reactant, and the calculated solids and 100 Pa of O2 can make it up; RPBE's is often many powers of ten above the others', and can give false etching), and the face keeps its structure. In a cycle, residues stay on top and block the face, and a solid that their chemical potentials favour is only noted. The precursor was also run by itself, on the steps that all its cycles on this face share, and once more with its metal's carbides, nitrides, oxides and phosphides free to grow and one atomic layer of the film within reach. Any carbon of its own can also become graphite, with no barrier, in a third such run, and in no other. In those three its own O, and its N except on a nitride, are crowded as its other fragments are. No other solid has a surface of its own, so the model can miss the growth of an oxide that ends a real window. The cycles ended sooner only where they repeated exactly, or were very slow to integrate. Any others are marked as still changing if their deposit varied by over 5% plus 0.005 atoms a nm² in the last 30, unless they swing. A swing's mean can depend on the time steps. Bare foreign adatoms that are under 1e-20 a site name no solid, unless the face also holds islands of them, or bare carbon chains.", "crowding": "A fragment's binding weakens as in DFT's layers of it, or of one with the same two or more atoms other than H, and steeply beyond the densest, which a small cell can make too sharp for a large ligand. Any other, and NH3, is raised by the layer's spreading pressure times its van der Waals footprint, and if it's volatile by at most its binding. Any attraction in DFT's layers is left out, unless single atoms gather into islands. A gas with a calculated vapour pressure counts as volatile above 1e-4 Pa, a sharp switch that can itself start or stop the growth. Only this cycle's own layers lend their curves, so another cycle on this face may crowd the same fragment differently. A molecule that may lie on top of the layer takes almost no room, so one that evaporates slowly can pile up past a layer. A metal complex's saddle is raised as its reactants are, and any other by the mean of its two sides. There are no hydrogen bonds between unlike species, so NH3 and H2O are hindered too much. In 5678 of our rev-vdW-DF2 calculations of a fragment or a saddle in a layer of another, made after this rule was chosen, the mean rise was 0.52 eV, and 0.80 eV by this rule, whose mean error was 0.50 eV (77% of the rises' mean size). 40% of those layers were of O, CO, Cl or F, and 75% on pure metals. A full layer can jam, since a step's products need their whole size in it, which can give a false lack of growth. Growth can be very sensitive to those sizes: making one residue 7% smaller cut one cycle's a hundredfold, and giving fragments that differ only in H their own sizes, in place of one, moved some onsets by over 200 K, in several functionals alike. The model also assumes that H crowds only H, that bare metal atoms crowd only each other, that a co-reactant's own O, N, halogen, Si, B, Al or Zn species crowd only each other (but for O beside a halide or oxide precursor), and that all the rest crowd each other. In DFT's layers those groups do crowd each other. The assumption stands in for a real layer's defects and for reactions on top of it, so the groups' amounts can add up to more than a real face holds. One further run has a single group. Where a layer was calculated in two cells, and its lone fragment binds more strongly in the wider one than in the narrower, that gain is left out, as is any smaller repulsion."}, "checks_against_measurements": ["This model missed our pass mark against published processes (70% of each outcome right, and temperatures within 50 K, better than guessing their median and 75% in order). So did an earlier version, whose cases guided its changes. It ran at its own doses, on flat faces, and is fitted to no case, but wasn't built blind to any. Growth counted, self-limited or not, at any temperature that the paper tried, unless one foreign solid stayed favoured. The figures are rev-vdW-DF2's. Its new cases are too few for a pass. Of 6 processes that grew the metal, it grew it in 3, but all of those are just old cases with one more dose. In 6 that grew an oxide or a nitride, it grew no metal, but nothing else either. For 7 precursors, its temperatures of decomposition were a mean 219 K from the published ones (42% of the absolute temperature; +162 K with its sign), or 120 K (23%; +40 K) if their carbon can become graphite, against 85 K for guessing their median. Many of the published ones are only upper bounds, and one is disputed. On the old cases, which are no test of the changes, it grew the metal in 19 of the 24 that did (RPBE in 4, and rev-vdW-DF2 in 2 if every adsorbate crowds every other), and wrongly in 3 of the 11 that didn't. It was off by 78 K (16%; +58 K) in 18 lowest reported temperatures of growth, against 47 K for guessing, and by 267 K (50%; +255 K) in 8 of decomposition, or 126 K (24%; +37 K) with graphite, against 86 K. Temperatures outside 50 to 650 °C count as those ends, and without graphite 9 of the 15 precursors didn't decompose below 650 °C. Most of the processes that grew the metal burn the ligands of Ru, Rh or Ir, and none confirms the model's growth from a chloride, or of a silicide or an aluminide.", "Against the tabulated enthalpies of 26 whole reactions of 12 precursors (halides, carbonyls and RuO₄), for each molecule of precursor, the mean absolute error was 1.57 eV (47% of the mean size) in rev-vdW-DF2, 1.59 (47%) in r²SCAN+rVV10, 1.94 (57%) in optB88-vdW and 1.76 (52%) in RPBE. Every one was too far uphill in every method, so the methods' spread doesn't show this error. VASP repeated three of them in all but RPBE, and was a further 0.05 to 0.36 eV uphill (2% to 13% of the error). In rev-vdW-DF2, 93 differences between them of over 0.3 eV (5.1 on average) were 15% off, and 95% had the right sign. So rev-vdW-DF2 missed our pass mark (0.5 eV and 15%). For 3 that burn two precursors' ligands, the mean absolute error was 5.53 eV (8.9% of the mean size) in rev-vdW-DF2, 4.46 (7.1%) in r²SCAN+rVV10, 5.67 (9.1%) in optB88-vdW and 4.88 (7.8%) in RPBE. So rev-vdW-DF2 missed our pass mark (the same).", "Against 15 barriers of small molecules on Ru, Rh, Ir and NiAl, derived from measurements (three are those of functionals that match molecular beams, one of them RPBE), the mean absolute error was 0.41 eV (46% of the mean size) in rev-vdW-DF2, 0.50 (55%) in r²SCAN+rVV10, 0.35 (39%) in optB88-vdW and 0.16 (18%) in RPBE. On average rev-vdW-DF2 put the 7 from the gas 0.56 eV (77%) too low, the 5 splittings on the surface 0.29 eV (31%) too low and the 3 recombinations 0.28 eV (22%) too high. In rev-vdW-DF2, 29 differences between them of over 0.2 eV (0.87 on average) were 58% off, and 86% had the right sign. So rev-vdW-DF2 missed our pass mark (0.2 eV and 25%, with differences under 50% off and 85% right in sign). RPBE met it. Trends between faces are barely tested. No measured case had a halogen, a precursor or a large ligand, or was on Mo or a silicide.", "Against 9 binding energies of H, O and small molecules on Ru, Rh and Ir, derived from measurements, the mean absolute error was 0.33 eV (29% of the mean size) in rev-vdW-DF2, 0.49 (43%) in r²SCAN+rVV10, 0.33 (29%) in optB88-vdW and 0.29 (25%) in RPBE. In rev-vdW-DF2, all of them were too strong. RPBE's error is mostly that of NH₃ and two alkanes, which it binds too weakly or not at all. In rev-vdW-DF2, 7 differences between them of over 0.2 eV (0.61 on average) were 25% off, and 100% had the right sign. So rev-vdW-DF2 missed our pass mark (0.2 eV and 25%, with differences under 50% off and 85% right in sign). Trends between faces are barely tested. No measured case had a halogen, a precursor or a large ligand, or was on Mo or a compound."], "this_network": {"fragments": 44, "steps": {"with a saddle": 67, "with an estimated top": 1}, "layers": 12}, "how_steps_are_given": "Each functional's list is the reaction energy and the barrier (electronic, in eV), and log10 of the rate constant per second at 200, 300 and 400 °C. All are for the bare face, and count from reactants that lie apart, so crowding changes them. A rate is the constant times each reactant's coverage, and a landing's is for one site at its dose's pressure. The bonds and the prefactor are rev-vdW-DF2's, and the prefactor goes with the electronic barrier at 300 °C. The lists of fastest steps rank only scissions, chosen transfers and desorption, and not additions or most other reverse steps, which may be faster.", "cycle": {"simulation": "rev-vdW-DF2's at 325 °C", "outcome": "self-limited growth", "its last cycle's balance for each Rh atom, to two figures, without traces but with side reactions, which an endless supply of gas can make huge": "Rh(CH2CHCH2)3(g) + 230 N2H4(g) → Rh(s) + 0.1 C2H2(g) + 79 NHNH(g) + 8.8 HCN(g) + 380 H2(g) + 150 N2(g) + 0.96 NH3(g)", "route": "One closed route along that cycle's net flows, for one unit of Rh. Others run beside it, so its net reaction needn't be the balance.", "net": {"reaction": "Rh(CH2CHCH2)3(g) + 9/2 N2H4(g) → Rh(s) + 9 HCN(g) + 12 H2(g)", "electronic energy, and free energy at 200, 300 and 400 °C with each gas at 1 bar, in eV": {"rev-vdW-DF2": [9.92, -3.38, -5.5, -7.66], "r²SCAN+rVV10": [11.56, -1.74, -3.87, -6.03], "optB88-vdW": [9.03, -4.27, -6.39, -8.55], "RPBE": [8.25, -5.05, -7.18, -9.33]}, "agreement": "The functionals agree on the sign at 300 °C, where they differ by up to 3.31 eV, or 58% of its mean size.", "by_other_methods": {"about": "Enthalpy at 298 K, partly from measurement. The gases and the solid's free atoms are in each method, in Gaussians, with rev-vdW-DF2's vibrations. The atoms condense by their elements' measured enthalpies of sublimation (CRC Handbook, 2000), and a compound forms from its elements in rev-vdW-DF2. It has no spin–orbit coupling, whose lowering of a heavy atom would put deposition further downhill. No rate or simulation uses it. Against the tabulated enthalpies of 12 reductions of gaseous halides and oxides by H₂, the mean absolute error was 0.46 eV (20% of the mean size) in ωB97M-V, 0.55 (23%) in ωB97M(2) and 0.35 (15%) in CCSD(T). So ωB97M-V missed our pass mark (0.5 eV and 15%). On the 26 reactions by which the slabs' methods were checked, the mean absolute error was 0.72 eV (21% of the mean size) in ωB97M-V, 0.85 (25%) in ωB97M(2) and 0.32 (9.4%) in CCSD(T). On the 3 that burn ligands, the mean absolute error was 1.68 eV (2.7% of the mean size) in ωB97M-V, 1.68 (2.7%) in ωB97M(2) and 0.32 (2.1%) in CCSD(T) (on the 1 that gave a value). No scored case had Rh or Ir.", "enthalpy_at_25_°C_eV": {"CCSD(T)": 5.17, "ωB97M-V": 6.1, "ωB97M(2)": 5.89}}}, "doses": [{"dose": "Rh(CH2CHCH2)3", "sum": "Rh(CH2CHCH2)3(g) → Rh(s) + 3 CCHC* + 6 H2(g)", "steps": [{"step": "Rh(CH2CHCH2)3(g) → Rh(CH2CHCH2)3*", "rev-vdW-DF2": [-2.86, 0.0, 3.7, 3.7, 3.7], "r²SCAN+rVV10": [-3.39, 0.0, 3.7, 3.7, 3.7], "optB88-vdW": [-2.84, 0.0, 3.7, 3.7, 3.7], "RPBE": [-0.22, 0.0, 0.7, 0.2, -0.1]}, {"step": "Rh(CH2CHCH2)3* → Rh(CH2CHCH2)2* + CH2CHCH2*", "rev-vdW-DF2": [-0.93, 0.0, 13.0, 13.1, 13.1], "r²SCAN+rVV10": [-1.04, 0.0, 13.0, 13.1, 13.1], "optB88-vdW": [-0.96, 0.02, 13.0, 13.1, 13.1], "RPBE": [-1.23, 0.0, 13.0, 13.1, 13.1], "bonds_at_the_saddle": "Rh–C 2.63 Å", "log10_prefactor": 13.1}, {"step": "Rh(CH2CHCH2)2* → Rh(CH2CHCH2)(CH2CHCH)* + H*", "rev-vdW-DF2": [-0.5, 0.34, 9.9, 10.4, 10.7], "r²SCAN+rVV10": [-0.62, 0.27, 10.7, 11.0, 11.3], "optB88-vdW": [-0.41, 0.45, 8.8, 9.4, 9.9], "RPBE": [-0.34, 0.49, 8.4, 9.1, 9.6], "bonds_at_the_saddle": "C–H 1.39 Å", "log10_prefactor": 13.4}, {"step": "Rh(CH2CHCH2)(CH2CHCH)* → Rh(CH2CHCH2)* + CH2CHCH*", "rev-vdW-DF2": [0.38, 0.4, 9.1, 9.8, 10.4], "r²SCAN+rVV10": [0.45, 0.46, 8.5, 9.4, 10.0], "optB88-vdW": [0.4, 0.43, 8.8, 9.6, 10.2], "RPBE": [0.1, 0.2, 11.3, 11.6, 11.9], "bonds_at_the_saddle": "Rh–C 3.12 Å", "log10_prefactor": 13.4}, {"step": "Rh(CH2CHCH2)* → Rh* + CH2CHCH2*", "rev-vdW-DF2": [0.16, 0.38, 8.5, 9.1, 9.5], "r²SCAN+rVV10": [0.1, 0.34, 9.0, 9.5, 9.8], "optB88-vdW": [0.17, 0.41, 8.1, 8.8, 9.2], "RPBE": [0.56, 0.82, 3.8, 5.2, 6.2], "bonds_at_the_saddle": "Rh–C 2.18 Å", "log10_prefactor": 12.4}, {"step": "CH2CHCH2* → CH2CHCH* + H*", "times": "2", "rev-vdW-DF2": [0.06, 0.53, 8.2, 9.0, 9.5], "r²SCAN+rVV10": [0.0, 0.5, 8.6, 9.3, 9.8], "optB88-vdW": [0.17, 0.66, 6.9, 7.9, 8.6], "RPBE": [0.19, 0.68, 6.7, 7.7, 8.4], "bonds_at_the_saddle": "C–H 1.60 Å", "log10_prefactor": 13.7}, {"step": "CH2CHCH* → CH2CHC* + H*", "times": "3", "rev-vdW-DF2": [-0.22, 0.32, 10.7, 11.1, 11.4], "r²SCAN+rVV10": [-0.28, 0.3, 10.9, 11.3, 11.5], "optB88-vdW": [-0.15, 0.4, 9.9, 10.4, 10.8], "RPBE": [-0.17, 0.38, 10.1, 10.6, 11.0], "bonds_at_the_saddle": "C–H 1.57 Å", "log10_prefactor": 13.9}, {"step": "CH2CHC* → CHCHC* + H*", "times": "3", "rev-vdW-DF2": [0.02, 0.55, 8.4, 9.2, 9.8], "r²SCAN+rVV10": [-0.09, 0.49, 9.1, 9.8, 10.3], "optB88-vdW": [0.13, 0.66, 7.2, 8.2, 9.0], "RPBE": [0.15, 0.68, 7.0, 8.1, 8.9], "bonds_at_the_saddle": "C–H 1.58 Å", "log10_prefactor": 14.1}, {"step": "CHCHC* → CCHC* + H*", "times": "3", "rev-vdW-DF2": [0.23, 0.75, 6.4, 7.6, 8.4], "r²SCAN+rVV10": [0.19, 0.75, 6.4, 7.6, 8.4], "optB88-vdW": [0.32, 0.84, 5.5, 6.8, 7.8], "RPBE": [0.29, 0.81, 5.8, 7.1, 8.0], "bonds_at_the_saddle": "C–H 1.63 Å", "log10_prefactor": 14.2}, {"step": "2 H* → H2*, with no saddle by assumption", "times": "6", "note": "Many starts of H2* fell apart as they relaxed on the learned potential PET-MAD, so the simulation lets it split and rejoin with no saddle, beside any path that has one. DFT didn't test that.", "reaction_energy_eV": {"rev-vdW-DF2": 0.57, "r²SCAN+rVV10": 0.62, "optB88-vdW": 0.53, "RPBE": 0.53}}, {"step": "H2* → H2(g)", "times": "6", "rev-vdW-DF2": [0.47, 0.47, 9.4, 10.2, 10.7], "r²SCAN+rVV10": [0.65, 0.65, 7.4, 8.6, 9.3], "optB88-vdW": [0.39, 0.39, 10.3, 10.9, 11.3], "RPBE": [0.22, 0.22, 12.0, 12.3, 12.6], "log10_prefactor": 14.3}, {"step": "Rh* → Rh(s)", "reaction_energy_eV": {"rev-vdW-DF2": -1.55, "r²SCAN+rVV10": -1.62, "optB88-vdW": -1.47, "RPBE": -1.36}}]}, {"dose": "N2H4", "sum": "9/2 N2H4(g) + 3 CCHC* → 9 HCN(g) + 6 H2(g)", "steps": [{"step": "N2H4(g) → N2H4*", "times": "9/2", "rev-vdW-DF2": [-1.56, 0.0, 5.2, 5.1, 5.1], "r²SCAN+rVV10": [-1.76, 0.0, 5.2, 5.1, 5.1], "optB88-vdW": [-1.52, 0.0, 5.2, 5.1, 5.1], "RPBE": [-0.6, 0.0, 5.2, 5.1, 5.1]}, {"step": "CCHC* → CHC* + C*", "times": "3", "rev-vdW-DF2": [-0.02, 1.13, 2.1, 4.2, 5.6], "r²SCAN+rVV10": [-0.18, 1.13, 2.2, 4.2, 5.6], "optB88-vdW": [0.04, 1.13, 2.2, 4.2, 5.6], "RPBE": [0.07, 1.18, 1.6, 3.7, 5.2], "bonds_at_the_saddle": "C–C 2.15 Å", "log10_prefactor": 14.1}, {"step": "N2H4* → 2 NH2*", "times": "9/2", "rev-vdW-DF2": [-1.3, 0.39, 9.8, 10.4, 10.8], "r²SCAN+rVV10": [-1.44, 0.49, 8.8, 9.5, 10.1], "optB88-vdW": [-1.33, 0.33, 10.4, 10.9, 11.2], "RPBE": [-1.26, 0.33, 10.4, 10.9, 11.2], "bonds_at_the_saddle": "N–N 2.05 Å", "log10_prefactor": 13.8}, {"step": "NH2* → NH* + H*", "times": "9", "rev-vdW-DF2": [-0.28, 0.91, 5.2, 6.6, 7.6], "r²SCAN+rVV10": [-0.34, 0.91, 5.1, 6.5, 7.6], "optB88-vdW": [-0.22, 0.98, 4.4, 6.0, 7.1], "RPBE": [-0.19, 1.01, 4.0, 5.7, 6.8], "bonds_at_the_saddle": "N–H 1.41 Å", "log10_prefactor": 14.6}, {"step": "NH* → H* + N*", "times": "9", "rev-vdW-DF2": [0.08, 1.17, 2.4, 4.3, 5.7], "r²SCAN+rVV10": [-0.01, 1.18, 2.2, 4.2, 5.6], "optB88-vdW": [0.15, 1.23, 1.8, 3.8, 5.3], "RPBE": [0.13, 1.2, 2.0, 4.0, 5.4], "bonds_at_the_saddle": "N–H 1.46 Å", "log10_prefactor": 14.6}, {"step": "CHC* + H* → C2H2*", "times": "3", "rev-vdW-DF2": [-0.27, 0.7, 6.0, 7.3, 8.3], "r²SCAN+rVV10": [-0.17, 0.75, 5.4, 6.8, 7.8], "optB88-vdW": [-0.4, 0.7, 6.0, 7.3, 8.3], "RPBE": [-0.39, 0.7, 6.0, 7.3, 8.2], "bonds_at_the_saddle": "C–H 1.61 Å", "log10_prefactor": 13.5}, {"step": "C2H2* → 2 CH*", "times": "3", "rev-vdW-DF2": [-0.46, 0.68, 6.0, 7.1, 8.0], "r²SCAN+rVV10": [-0.57, 0.65, 6.3, 7.4, 8.2], "optB88-vdW": [-0.4, 0.73, 5.4, 6.7, 7.6], "RPBE": [-0.4, 0.72, 5.5, 6.8, 7.7], "bonds_at_the_saddle": "C–C 2.31 Å", "log10_prefactor": 13.1}, {"step": "CH* → C* + H*", "times": "6", "rev-vdW-DF2": [0.28, 1.03, 3.5, 5.2, 6.4], "r²SCAN+rVV10": [0.17, 0.98, 3.9, 5.6, 6.8], "optB88-vdW": [0.35, 1.09, 2.8, 4.6, 5.9], "RPBE": [0.37, 1.1, 2.7, 4.5, 5.9], "bonds_at_the_saddle": "C–H 1.61 Å", "log10_prefactor": 14.2}, {"step": "C* + N* → CN*", "times": "9", "rev-vdW-DF2": [0.47, 1.88, -6.2, -2.8, -0.4], "r²SCAN+rVV10": [0.58, 2.05, -8.1, -4.3, -1.6], "optB88-vdW": [0.36, 1.87, -6.2, -2.8, -0.3], "RPBE": [0.3, 1.81, -5.5, -2.2, 0.2], "bonds_at_the_saddle": "C–N 1.84 Å", "log10_prefactor": 13.7}, {"step": "CN* + H* → HCN*", "times": "9", "rev-vdW-DF2": [-0.02, 0.82, 4.6, 6.1, 7.2], "r²SCAN+rVV10": [0.11, 0.87, 4.0, 5.6, 6.8], "optB88-vdW": [-0.05, 0.84, 4.4, 5.9, 7.0], "RPBE": [-0.04, 0.81, 4.6, 6.1, 7.2], "bonds_at_the_saddle": "C–H 1.44 Å", "log10_prefactor": 13.3}, {"step": "HCN* → HCN(g)", "times": "9", "rev-vdW-DF2": [1.53, 1.53, 0.9, 3.6, 5.5], "r²SCAN+rVV10": [1.79, 1.79, -1.9, 1.4, 3.6], "optB88-vdW": [1.42, 1.42, 2.1, 4.7, 6.4], "RPBE": [0.79, 0.79, 8.8, 10.2, 11.1], "log10_prefactor": 17.1}, {"step": "2 H* → H2*", "times": "6", "rev-vdW-DF2": [0.57, 0.59, 7.6, 8.9, 9.8], "r²SCAN+rVV10": [0.62, 0.63, 7.1, 8.5, 9.4], "optB88-vdW": [0.53, 0.57, 8.1, 9.3, 10.1], "RPBE": [0.53, 0.55, 8.1, 9.3, 10.1], "bonds_at_the_saddle": "H–H 1.17 Å", "log10_prefactor": 14.1}, {"step": "H2* → H2(g)", "times": "6", "values": "as above"}]}]}, "competing_reactions": {"fastest_steps_of_each_reactant_and_ligand": {"Rh(CH2CHCH2)3*": [{"step": "Rh(CH2CHCH2)3* → Rh(CH2CHCH2)2* + CH2CHCH2*", "values": "as above"}, {"step": "Rh(CH2CHCH2)3* → Rh(CH2CHCH2)2(CH2CHCH)* + H*", "rev-vdW-DF2": [-0.78, 0.2, 11.9, 12.2, 12.3], "r²SCAN+rVV10": [-0.87, 0.2, 11.9, 12.1, 12.3], "optB88-vdW": [-0.7, 0.23, 11.5, 11.8, 12.0], "RPBE": [-0.73, 0.22, 11.7, 12.0, 12.2], "bonds_at_the_saddle": "C–H 1.56 Å", "log10_prefactor": 13.9}, {"step": "Rh(CH2CHCH2)3* + H* → Rh(CH2CHCH2)2* + CH3CHCH2*", "note": "Its top isn't a converged saddle, but is held where a learned potential's was.", "rev-vdW-DF2": [-0.54, 0.28, 11.2, 11.8, 12.2], "r²SCAN+rVV10": [-0.57, 0.31, 10.8, 11.5, 12.0], "optB88-vdW": [-0.65, 0.24, 11.6, 12.2, 12.6], "RPBE": [-1.05, 0.05, 13.0, 13.1, 13.1], "log10_prefactor": 14.3}, {"step": "Rh(CH2CHCH2)3* → Rh(CH2CHCH2)3(g)", "rev-vdW-DF2": [2.86, 2.86, -12.1, -6.6, -2.8], "r²SCAN+rVV10": [3.39, 3.39, -17.6, -11.2, -6.8], "optB88-vdW": [2.84, 2.84, -11.9, -6.5, -2.7], "RPBE": [0.22, 0.22, 13.0, 13.1, 13.1], "log10_prefactor": 18.5}], "N2H4*": [{"step": "N2H4* → 2 NH2*", "values": "as above"}, {"step": "N2H4* → NH2NH* + H*", "rev-vdW-DF2": [-0.4, 0.83, 5.9, 7.1, 8.0], "r²SCAN+rVV10": [-0.5, 0.88, 5.4, 6.7, 7.6], "optB88-vdW": [-0.35, 0.86, 5.7, 6.9, 7.8], "RPBE": [-0.28, 0.88, 5.5, 6.7, 7.6], "bonds_at_the_saddle": "N–H 1.57 Å", "log10_prefactor": 14.4}, {"step": "N2H4* → N2H4(g)", "rev-vdW-DF2": [1.56, 1.56, 1.1, 3.8, 5.7], "r²SCAN+rVV10": [1.76, 1.76, -1.0, 2.1, 4.2], "optB88-vdW": [1.52, 1.52, 1.6, 4.2, 6.0], "RPBE": [0.6, 0.6, 11.4, 12.3, 12.9], "log10_prefactor": 17.6}], "CH2CHCH2*": [{"step": "CH2CHCH2* → CH2CHCH* + H*", "values": "as above"}]}, "the_precursor_alone": {"about": "One dose and purge of the precursor on the clean face at 400 °C, in rev-vdW-DF2's simulation.", "gases_given_off_less_taken_up_per_nm2": {"H2(g)": 9.4, "C2H2(g)": 1.9, "Rh(CH2CHCH2)3(g)": -1.7}, "left_on_each_nm2": {"CCHC*": 3.6, "C2*": 0.53, "C*": 0.11}, "one_of_its_routes": "Rh(CH2CHCH2)3(g) → Rh(s) + 3 CCHC* + 6 H2(g)", "steps": [{"step": "Rh(CH2CHCH2)3(g) → Rh(CH2CHCH2)3*", "values": "as above"}, {"step": "Rh(CH2CHCH2)3* → Rh(CH2CHCH2)2* + CH2CHCH2*", "values": "as above"}, {"step": "Rh(CH2CHCH2)2* → Rh(CH2CHCH2)(CH2CHCH)* + H*", "values": "as above"}, {"step": "Rh(CH2CHCH2)(CH2CHCH)* → Rh(CH2CHCH2)* + CH2CHCH*", "values": "as above"}, {"step": "Rh(CH2CHCH2)* → Rh* + CH2CHCH2*", "values": "as above"}, {"step": "CH2CHCH2* → CH2CHCH* + H*", "times": "2", "values": "as above"}, {"step": "CH2CHCH* → CH2CHC* + H*", "times": "3", "values": "as above"}, {"step": "CH2CHC* → CHCHC* + H*", "times": "3", "values": "as above"}, {"step": "CHCHC* → CCHC* + H*", "times": "3", "values": "as above"}, {"step": "2 H* → H2*, with no saddle by assumption", "times": "6", "values": "as above"}, {"step": "H2* → H2(g)", "times": "6", "values": "as above"}, {"step": "Rh* → Rh(s)", "values": "as above"}]}, "by_thermodynamics": {"about": "Each reactant's most favourable overall reaction by itself or with the film, whatever its rate, among the calculated solids and this network's gases, by rev-vdW-DF2's free energy at 300 °C.", "Rh(CH2CHCH2)3": {"reaction": "Rh(CH2CHCH2)3(g) → Rh(s) + 21/4 C(s) + 15/4 CH4(g)", "electronic energy, and free energy at 200, 300 and 400 °C with each gas at 1 bar, in eV": {"rev-vdW-DF2": [-5.27, -6.95, -7.27, -7.58], "r²SCAN+rVV10": [-5.4, -7.09, -7.41, -7.71], "optB88-vdW": [-5.31, -6.99, -7.31, -7.62], "RPBE": [-4.77, -6.46, -6.78, -7.08]}, "agreement": "The functionals agree on the sign at 300 °C, where they differ by up to 0.63 eV, or 9% of its mean size."}, "N2H4": {"reaction": "N2H4(g) → 2 H2(g) + N2(g)", "electronic energy, and free energy at 200, 300 and 400 °C with each gas at 1 bar, in eV": {"rev-vdW-DF2": [-0.21, -1.88, -2.13, -2.38], "r²SCAN+rVV10": [-0.06, -1.73, -1.98, -2.23], "optB88-vdW": [-0.34, -2.0, -2.25, -2.51], "RPBE": [-0.4, -2.07, -2.32, -2.57]}, "agreement": "The functionals agree on the sign at 300 °C, where they differ by up to 0.34 eV, or 16% of its mean size."}}, "decomposition_in_the_gas": {"method": "Single points in Gaussian bases in our DFT code, on PBE0-D3(BJ) structures, for the single steps that a search with the learned potential OrbMol-v2 found likeliest. Saddles have transition-state theory's rates, and bonds that break without one a ceiling, from rejoining at every collision. The rates are for 10 Pa of the vapour in 100 Pa of N2, and are forward ones alone, so less is lost where the products rejoin. Surfaces, chains and routes of several steps aren't counted, and can be far faster. Against 5 measured rates of silanes' and aluminium alkyls' eliminations at high pressure, the rates were off by a mean factor of 18.1 in ωB97M-V, 19.8 in PBE0-D3(BJ) and 86.0 in r²SCAN-D4. As free-energy barriers, in ωB97M-V, 8 differences between them of over 0.2 eV (0.68 on average) were 29% off, and 100% had the right sign. So ωB97M-V missed our pass mark (tenfold, with differences under 50% off and 85% right in sign). No transition metal's rate was checked, nor the slowing at low pressure. These rates aren't in the simulation.", "Rh(CH2CHCH2)3": {"fastest_at_400_°C": "Rh(CH2CHCH2)3 → Rh(CH2CHCH2)2 + CH2CHCH2", "doubts": ["Some of these results are doubtful; see the notes after them."], "log10 of a ceiling on the calculated channels' forward rate per second at 200, 300 and 400 °C": {"ωB97M-V": [-1.8, 1.6, 3.9], "PBE0-D3(BJ)": [-2.3, 1.6, 4.2], "r²SCAN-D4": [-3.0, 1.0, 3.7], "ωB97M(2)": [-7.4, -2.7, 0.6], "CCSD(T)": [-5.3, -1.0, 2.1]}, "notes_on_the_results": {"doubts": ["The total lacks Rh(CH2CHCH2)3 → RhH(CH2CHCH2)2 + CH2CCH2, which has no rate but may be faster.", "ωB97M-V's energy of Rh(CH2CHCH2)3 → Rh(CH2CHCH2)2 + CH2CHCH2 is 34 kJ/mol below CCSD(T)'s 261 (both electronic), so the main value is unsure.", "The energy of Rh(CH2CHCH2)3 → Rh(CH2CHCH2)2 + CH2CHCH2 by ωB97M(2) lies 51 kJ/mol outside the other functionals' 221 to 227 (all electronic). Either side may be wrong."]}}, "N2H4": {"fastest_at_400_°C": "N2H4 → 2 NH2", "doubts": ["The total lacks N2H4 → NHNH + H2, which has no rate but may be faster."], "log10 of a ceiling on the calculated channels' forward rate per second at 200, 300 and 400 °C": {"ωB97M-V": [-16.7, -11.6, -8.0], "PBE0-D3(BJ)": [-16.1, -11.1, -7.6], "r²SCAN-D4": [-13.5, -9.0, -5.9], "ωB97M(2)": [-16.8, -11.7, -8.1], "CCSD(T)": [-15.6, -10.7, -7.3]}}}}, "simulated_growth": {"about": "Simulated every 25 °C. Growth is the metal's atoms a nm² in the last cycle, and counts from 0.15. It's unlimited, as in chemical vapour deposition, if it's over 30 or if a dose of the precursor by itself still deposits over a quarter as much after 200 to 1,900 s of it, on the shared steps, which lack any traps or routes that this cycle's add. That deposit may then still be changing, by tenfold or more. What one reactant deposits otherwise is named at about that share, and etching is a net loss of the metal. Such rates assume an endless supply of gas. Self-limited growth needn't be saturated, since the cycle may clear the residues that stop a reactant by itself. A window is where growth is self-limited, the metal's share of the deposit is within 9 at.% of the film's, the precursor doesn't go on depositing with its residues, and no foreign solid is named. One is named only if it's favoured at the end of every dose (in unlimited growth, of the precursor's), among the elements and the incomplete set of compounds, nearly all binary, that were calculated. The face also has to hold over one atom a nm² of each of its foreign elements, even if only in whole ligands, so a solid may be favoured within a window too. Of several, the one that gains most for each of its atoms is named, though another may be more stable. Wherever growth passed those tests as self-limited, up to five cycles were also run with the precursor's dose 100 times as long, and likewise with that of any co-reactant with Al or Zn. The precursor's part of a deposit is its metal, and that co-reactant's is all the rest. Unless that part was then under 4.5 atoms a nm², or under 7.5 times the usual growth, whole runs followed with the dose 10 and 100 times as long, and one that swings gives its mean. A rise from one length to the next is steep if each usual dose's length adds over 0.15 atoms a nm², and over a quarter of the usual growth. Growth doesn't count as self-limited where that part passes 45 atoms a nm² (80 for the precursor on a metal, with a co-reactant of Si or B, or with one of Al or Zn where the precursor alone deposits under 0.15) with or after a steep rise, even if it then levels off. Where the hundredfold dose gave under 45, but over 13.5 and over 22.5 times the usual growth, a dose 1,000 times as long was run too, which counts only if its own rise is steep. All those runs start from the clean face, which a longer dose can poison sooner, so a rise can be missed. The amounts are given up to 400 °C, and not for the further runs. All four functionals put every checked deposition from a halide, a carbonyl or RuO4 too far uphill, by about half of its enthalpy's mean size, so a lack of growth, or etching, may be false even where they agree.", "doubt": "As the precursor lands, a ligand already lets go of much of its hold on the metal, so its binding includes that, and its first barriers aren't those of the whole molecule. Whether a search finds such a form is partly chance, and can make similar precursors' binding differ by over 2 eV. The precursor's carbon has no sink in the model's main runs, so any that stays shuts the face, and limits the growth by assumption. A lack of deposition by the precursor alone, or a window's upper end, is therefore no sign that it's stable. In the other limit, if its carbon can also become graphite with no barrier, which may be too easy, the precursor alone first goes on depositing at 175 °C in rev-vdW-DF2. Only bare C atoms and chains become graphite, so any other fragments can jam the face, and delay that by over 100 K.", "rev-vdW-DF2": {"outcomes": {"50 to 225 °C": "no growth of Rh, with solid C favoured", "250 to 400 °C": "self-limited growth", "425 to 650 °C": "unlimited growth, with solid C favoured"}, "°C": [100, 150, 200, 250, 300, 350, 400], "Rh in a cycle": [0, 0, 0, 1.3, 1.4, 1.5, 1.9], "Rh from the precursor alone, with no sink for its carbon": [0, 0, 0, 0, 0.0053, 0.045, 0.34], "Rh from the precursor alone, if its residues can form solids, and its carbon graphite, with no barrier": [0, 0, 1.4, 2.3, 20, 260, 140000], "atoms a nm² in a cycle with longer doses of Rh(CH2CHCH2)3": {"375 °C": {"times as long": [1, 10, 100], "Rh": [1.6, 3.1, 17]}, "400 °C": {"times as long": [1, 10, 100], "Rh": [1.9, 5.5, 41]}}, "C left in broken ligands by its first dose": [12, 12, 12, 12, 12, 12, 12], "at_225_°C_where_the_cycles_give_no_growth": {"left_on_each_nm2": {"N*": 7.3, "CCHC*": 3.7, "C*": 0.2, "CN*": 0.18}, "most_limiting_step": "C* + N* → CN*, in the dose and purge of N2H4. Its barrier on the bare face is 1.88 eV. Made ten times faster both ways, it raises the growth a few cycles later from 0.084 to 1.3, the most of 34 tried that pile up no residue. Over the last 20 of 200 more cycles the mean growth is 1.3 with that haste, and 0.084 without."}}, "r²SCAN+rVV10": {"outcomes": {"50 to 250 °C": "no growth of Rh, with solid C favoured", "275 °C": "self-limited growth, with solid C favoured", "300 to 425 °C": "self-limited growth", "450 °C": "growth; the deposit rises steeply with a longer dose of Rh(CH2CHCH2)3, to several layers", "475 to 650 °C": "unlimited growth, with solid C favoured"}, "°C": [100, 150, 200, 250, 300, 350, 400], "Rh in a cycle": [0, 0, 0, 0.026, 1.4, 1.4, 1.5], "Rh from the precursor alone, with no sink for its carbon": [0, 0, 0, 0, 0, 0.01, 0.074], "Rh from the precursor alone, if its residues can form solids, and its carbon graphite, with no barrier": [0, 0, 1.4, 1.6, 7.0, 75, 140000], "C left in broken ligands by its first dose": [12, 12, 12, 12, 12, 12, 12], "at_250_°C_where_the_cycles_give_no_growth": {"left_on_each_nm2": {"N*": 7.9, "CCHC*": 3.8, "CH*": 0.23}, "most_limiting_step": "C* + N* → CN*, in the dose and purge of N2H4. Its barrier on the bare face is 2.05 eV. Made ten times faster both ways, it raises the growth a few cycles later from 0.026 to 0.8, the most of 28 tried that pile up no residue. Over the last 20 of 200 more cycles the mean growth is 0.8 with that haste, and 0.026 without."}}, "optB88-vdW": {"outcomes": {"50 to 200 °C": "no growth of Rh, with solid C favoured", "225 °C": "self-limited growth, with solid C favoured", "250 to 300 °C": "self-limited growth", "325 to 650 °C": "unlimited growth, with solid C favoured"}, "°C": [100, 150, 200, 250, 300, 350, 400], "Rh in a cycle": [0, 0, 0.011, 1.4, 1.8, 4.1, 7.0], "Rh from the precursor alone, with no sink for its carbon": [0, 0, 0, 0.029, 0.4, 2.7, 5.5], "Rh from the precursor alone, if its residues can form solids, and its carbon graphite, with no barrier": [0, 0.0058, 1.4, 3.6, 43, 470, 140000], "atoms a nm² in a cycle with longer doses of Rh(CH2CHCH2)3": {"275 °C": {"times as long": [1, 10, 100], "Rh": [1.5, 2.6, 14]}, "300 °C": {"times as long": [1, 10, 100, 1000], "Rh": [1.8, 5.5, 42, 410]}}, "C left in broken ligands by its first dose": [12, 12, 12, 12, 12, 12, 12], "at_200_°C_where_the_cycles_give_no_growth": {"left_on_each_nm2": {"N*": 7.9, "CCHC*": 3.9, "CH*": 0.076}, "most_limiting_step": "C2H2* → C2H2(g), in the dose and purge of Rh(CH2CHCH2)3. Its barrier on the bare face is 2.71 eV. Made ten times faster both ways, it raises the growth a few cycles later from 0.011 to 0.036, the most of 27 tried that pile up no residue. Over the last 20 of 200 more cycles the mean growth is 0.036 with that haste, and 0.011 without."}}, "RPBE": {"outcomes": {"50 to 250 °C": "no growth of Rh, with solid C favoured", "275 °C": "self-limited growth, with solid C favoured", "300 to 650 °C": "self-limited growth"}, "°C": [100, 150, 200, 250, 300, 350, 400], "Rh in a cycle": [0, 0, 0.0067, 0.14, 0.48, 0.55, 0.57], "Rh from the precursor alone, with no sink for its carbon": [0, 0, 0, 0, 0, 0.011, 0.046], "Rh from the precursor alone, if its residues can form solids, and its carbon graphite, with no barrier": [0, 1.1, 20, 34, 22, 16, 11], "atoms a nm² in a cycle with longer doses of Rh(CH2CHCH2)3": {"400 °C": {"times as long": [1, 10, 100], "Rh": [0.57, 1.6, 5.5]}}, "C left in broken ligands by its first dose": [9.2, 7.8, 5.4, 4.3, 4.0, 3.9, 3.8], "at_250_°C_where_the_cycles_give_no_growth": {"left_on_each_nm2": {"N*": 5.0, "CCHC*": 1.7, "C*": 1.7, "C2*": 0.12}, "most_limiting_step": "C* + N* → CN*, in the dose and purge of N2H4. Its barrier on the bare face is 1.81 eV. Made ten times faster both ways, it raises the growth a few cycles later from 0.14 to 0.44, the most of 20 tried that pile up no residue. Over the last 20 of 200 more cycles the mean growth is 0.44 with that haste, and 0.14 without."}}, "rev-vdW-DF2, if every adsorbate crowds every other": {"50 to 200 °C": "no growth of Rh, with solid C favoured", "225 to 250 °C": "no growth of Rh", "275 to 450 °C": "self-limited growth", "475 to 650 °C": "unlimited growth, with solid C favoured"}}, "one_simulated_cycle": {"about": "Cycle 3 of rev-vdW-DF2's simulation at 325 °C, on each nm². Only the largest amounts are given.", "doses": [{"dose": "Rh(CH2CHCH2)3", "gases_given_off_less_taken_up": {"H2(g)": 8.2, "HCN(g)": 2.0, "Rh(CH2CHCH2)3(g)": -1.4, "C2H2(g)": 0.14, "N2(g)": 0.053}, "left_after_its_purge": {"N*": 4.0, "CCHC*": 2.2, "C*": 1.2, "C2*": 1.0, "CN*": 0.33}}, {"dose": "N2H4", "gases_given_off_less_taken_up": {"H2(g)": 530, "N2H4(g)": -320, "N2(g)": 210, "NHNH(g)": 110, "HCN(g)": 10, "NH3(g)": 1.3}, "left_after_its_purge": {"N*": 6.4}}]}, "simulated_window_up_to_400_°C": {"rev-vdW-DF2": "250 to 400 °C", "r²SCAN+rVV10": "300 to 400 °C", "optB88-vdW": "250 to 300 °C", "RPBE": "300 to 400 °C", "agreement": "All have one, and share 300 °C.", "rev-vdW-DF2, if every adsorbate crowds every other": "275 to 400 °C", "what the precursor's own deposition leaves of each window if its carbon can also become graphite with no barrier": {"rev-vdW-DF2": "none", "r²SCAN+rVV10": "none", "optB88-vdW": "none", "RPBE": "none"}, "caveat": "Within rev-vdW-DF2's window, a long dose of the precursor by itself favours solid C. It might go on decomposing on that solid, which the model can't show, so a real window may end far lower.", "solids_within_a_cycle": "At 325 °C rev-vdW-DF2 favours solid C after Rh(CH2CHCH2)3, by 1.16 eV an atom. The model keeps such atoms on top, for another dose to remove, so a real film may be less pure, or that solid.", "self-limited growth, without the window's other conditions": {"rev-vdW-DF2": "250 to 400 °C", "r²SCAN+rVV10": "275 to 400 °C", "optB88-vdW": "225 to 300 °C", "RPBE": "275 to 400 °C"}}}